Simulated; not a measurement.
{"formula": "LaY3O6", "space_group": "C2", "property": "point defect", "of": {"defect": "interstitial La"}, "method": {"name": "HSE06 supercell at one k-point, with the atoms held where r²SCAN left them after a search in PBEsol, and corrected for its size", "program": "VASP 6.6.1, with our DFT code for the band gap and the permittivities, and pydefect 0.10.1 for the correction"}, "notes": ["Charges from +3 to −3 were calculated, in a supercell of 80 atoms whose images lie 10.8 Å apart. There, at one mean-value k-point, away from Γ, VASP relaxed 24 defect structures with PBEsol, and then, with r²SCAN, the best at each charge that the defect held. A relaxation stops, often at its first step in the second functional, once it is predicted to gain under 4 meV more in the first or 8 meV in the second, and that gain is counted. One that runs out of steps may have up to 50 meV left. The size correction (after Kumagai and Oba) uses a static permittivity of 14.0 to 14.2 by axis.", "Each charge's spin was chosen at a k-point that splits degenerate levels, and in PBEsol unless another came close there, so a higher one may be the true one. Only its likeliest places were calculated, so a lower one may have been missed. Only the nearest neighbours are listed, so longer bonds may be left out.", "The remaining notes are on the crystal's structure and ground state.", "The gap in r²SCAN is typically 20 to 30% too narrow, by our tests."], "caution": "Some of these results are doubtful; see the notes after them.", "values": {"host_band_gap_eV": 5.19, "stable_charges": [3, 2, 1, 0, -1, -2], "transition_levels": [{"charges": "+3/+2", "above_valence_band_eV": 3.78, "below_conduction_band_eV": 1.41}, {"charges": "+2/+1", "above_valence_band_eV": 4.32, "below_conduction_band_eV": 0.87}, {"charges": "+1/0", "above_valence_band_eV": 4.41, "below_conduction_band_eV": 0.78}, {"charges": "0/-1", "above_valence_band_eV": 4.92, "below_conduction_band_eV": 0.27}, {"charges": "-1/-2", "above_valence_band_eV": 4.97, "below_conduction_band_eV": 0.22}]}, "structure": {"cell": {"a": 15.293, "b": 10.789, "c": 10.785, "beta": 134.85}, "sites": [["La", "2a", 0, 0, 0], ["La", "2a", 0, 0.4939, 0], ["La", "4c", 0.03, 0.7764, 0.2831], ["Y", "2b", 0, 0.0609, 0.5], ["Y", "2b", 0, 0.5543, 0.5], ["Y", "4c", 0.0344, 0.2758, 0.7812], ["Y", "4c", 0.2415, 0.2789, 0.7386], ["Y", "4c", 0.2485, 0.5261, 0.9667], ["Y", "4c", 0.2487, 0.0262, 0.5339], ["Y", "4c", 0.2497, 0.2742, 0.249], ["O", "4c", 0.1056, 0.4049, 0.7045], ["O", "4c", 0.114, 0.1517, 0.0087], ["O", "4c", 0.1152, 0.1755, 0.4747], ["O", "4c", 0.1156, 0.9096, 0.5266], ["O", "4c", 0.1232, 0.3699, 0.2684], ["O", "4c", 0.1227, 0.6482, 0.2189], ["O", "4c", 0.123, 0.6698, 0.7568], ["O", "4c", 0.1317, 0.8761, 0.993], ["O", "4c", 0.1519, 0.1361, 0.7811], ["O", "4c", 0.1534, 0.6302, 0.5256], ["O", "4c", 0.1565, 0.4112, 0.0219], ["O", "4c", 0.1591, 0.9171, 0.2917]], "relaxed_in": "r²SCAN", "starting_structure": "a guess, made by putting other elements into another crystal's structure, and relaxing or resizing it with learned potentials"}, "ground_state": {"method": "r²SCAN", "program": "our DFT code", "energy_above_hull_meV_per_atom": 22, "magnetic_order": "none"}, "notes_on_the_results": {"notes": ["VASP then ran HSE06 on seven of the defect's structures and on the perfect cell, with the atoms held. Those are the states that were stable in r²SCAN or might become so, with any other spin that lay lowest in PBEsol but that neither of the two could hold, and the hybrid hasn't tested any other charge. The valence-band top is the perfect cell's highest level, moved by r²SCAN's step from its k-point to the true top, and the gap of 5.2 eV is HSE06's by our DFT code.", "As the Fermi level rises through the gap, the defect's charge goes from +3 to +2, then +1, then 0, then −1, then −2. (+3/+2) lies 3.78 eV above the valence-band top and 1.41 eV below the conduction-band bottom. (+2/+1) lies 4.32 eV above the valence-band top and 0.87 eV below the conduction-band bottom. (+1/0) lies 4.41 eV above the valence-band top and 0.78 eV below the conduction-band bottom. (0/−1) lies 4.92 eV above the valence-band top and 0.27 eV below the conduction-band bottom. (−1/−2) lies 4.97 eV above the valence-band top and 0.22 eV below the conduction-band bottom.", "Counting from the valence-band top, the study from r²SCAN's energies, in the same gap, has (+3/+2) at 3.72 eV; (+2/+1) at 4.27 eV; (+1/0) at 4.40 eV; (0/−1) at 4.87 eV; (−1/−2) at 4.91 eV.", "At a charge of +3, it has 6 O at 2.28 to 2.63 Å. At a charge of +2, with one unpaired electron and 54% of the atoms' spin on one Y, it has 6 O at 2.28 to 2.71 Å, and one Y atom has moved 0.8 Å away from it. At a charge of +1, with two unpaired electrons and 32% of the atoms' spin on one Y, it has 6 O at 2.26 to 2.66 Å, and one Y atom has moved 0.7 Å away from it. At a charge of 0, with one unpaired electron and 35% of the atoms' spin on two Y, it has 6 O at 2.26 to 2.59 Å, and one Y atom has moved 0.8 Å away from it. At a charge of −1, with four unpaired electrons, it has 6 O at 2.27 to 2.57 Å, and one Y atom has moved 0.7 Å away from it.", "Where La has a partly filled d or f shell, its levels are less sure, since its structures and spins come from semilocal functionals, and a hybrid too can misplace such a shell. Much of the conduction-band bottom lies on La, whose 4f levels r²SCAN misplaces, so the defect's levels are less sure than usual. That near the conduction-band bottom, and at so high a charge, (−1/−2) may not lie in the gap at all, given the error of the correction for the cell's size.", "In r²SCAN another spin lay about as low at a charge of 0 and −2. The hybrid may not have been run with that spin, so such a charge may be more stable than it seems here.", "The charges +1 and −1 are stable by 0.04 eV at most, which is within this method's error, so they may not all be stable. In the study in r²SCAN, the last electron at a charge of −1 and −2 is bound hardly more deeply, if at all, than one that traps itself in the perfect crystal, which gains 0.42 eV with its self-interaction avoided. So it may belong or pass to the host, and those charges may not be stable. HSE06 often makes so wide a gap too narrow, by a few tenths of an eV or, in the widest, by over 2 eV, so levels may lie further from one edge or both than is given, and one just inside the true gap may be missed."], "on_the_method": {"known_error": "This sort of defect wasn't checked systematically, but donors' levels deeper than 0.1 eV were 0.3 eV from measured ones on average, and anion vacancies' 0.5 eV."}}, "run_times": {"this_property": ["Our DFT code, r²SCAN single point (40 atoms, 24 k-points): 25 s on 16 vCPUs (Intel Xeon).", "Our DFT code, HSE06 single point with band energies (40 atoms, 2×2×2 k-mesh, bands at 1 k-point): 6.3 min on 16 vCPUs (Intel Xeon).", "Our DFT code, r²SCAN single point with band energies (40 atoms, 3×3×3 k-mesh, bands at 4 k-points): 33 s on 16 vCPUs (Intel Xeon).", "Our DFT code, r²SCAN DFPT Γ-point phonons, permittivity and Born charges with their ground state (40 atoms, 24 k-points, further k-points of its own for the field's response): 4.6 min on 16 vCPUs (AMD EPYC).", "pydefect, finite-size charge corrections, 35 runs: 2 to 4 s each on 4 vCPUs, summing to 81 s.", "Its runs, timed or not, include those on the perfect crystal, and the semilocal search for the defect's structures."]}}